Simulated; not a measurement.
{"formula": "Cs2MnO4", "space_group": "Cc", "property": "magnetic ground state among collinear orders", "method": {"name": "r²SCAN+U (U = 1.7 eV on Mn)", "program": "dft", "known_error": "On oxides and halides with a U in our tests, it told rightly whether a magnet has a net moment or is an antiferromagnet in 158 of 184, missed measured ordered moments by 0.3 μB on average, and gave an order to 10 of 11 that really have none. Its competing phases and elements may have used any of our builds. Put on one zero, their energies agreed within 0.13 meV per atom in nine of ten, but about one magnetic run in fifty ended in another state."}, "notes": ["The moments are spins alone, and a site's is that within a sphere whose radius is about 0.4 of its atom's shortest bond.", "In our tests on oxides, the gap in r²SCAN with a U missed measured ones by 0.5 eV on average, and was about as often too wide as too narrow.", "With a U, an order of the d orbitals can distort a crystal far more than it really does."], "caution": "Some of these results are doubtful; see the notes after them.", "structure": {"cell": {"a": 6.215, "b": 11.536, "c": 8.376, "beta": 90.17}, "sites": [["Cs", "4a", 0, 0.03, 0], ["Cs", "4a", 0.0024, 0.3465, 0.8154], ["Mn", "4a", 0.0015, 0.3317, 0.2929], ["O", "4a", 0.0005, 0.3928, 0.4696], ["O", "4a", 0.0006, 0.1892, 0.3053], ["O", "4a", 0.2208, 0.375, 0.2023], ["O", "4a", 0.2841, 0.1284, 0.6963]], "relaxed_in": "r²SCAN+U (U = 1.7 eV on Mn)", "starting_structure": "a calculated one from the Materials Project"}, "values": {"magnetic_order": "ferromagnetic", "kind_of_order_is_decided_in_this_method": false, "net_moment_μB_per_formula_unit": 1.0, "magnetisation_T": 0.078, "site_moments_μB": {"Mn": 0.82}, "list_of_orders": [{"order": "parallel spins", "energy_meV_per_magnetic_atom": 0}, {"order": "spins opposed in none of the Mn–Mn pairs at 5.55 Å, all at 5.71 Å and all at 6.55 Å", "energy_meV_per_magnetic_atom": 0.7}, {"order": "spins opposed in half of the Mn–Mn pairs at 5.55 Å, half at 5.71 Å and none at 6.55 Å", "energy_meV_per_magnetic_atom": 1.1}, {"order": "spins opposed in half of the Mn–Mn pairs at 5.55 Å, half at 5.71 Å and all at 6.55 Å", "energy_meV_per_magnetic_atom": 1.2}, {"order": "spins opposed in all of the Mn–Mn pairs at 5.55 Å, none at 5.71 Å and all at 6.55 Å", "energy_meV_per_magnetic_atom": 1.7}]}, "ground_state": {"method": "r²SCAN+U", "program": "dft", "energy_above_hull_meV_per_atom": 33}, "notes_on_the_results": {"notes": ["By their coarse meshes of k-points, the list's energies can be several meV off.", "The crystal's structure is within 0.1 Å of space group Cmc2_1.", "The crystal's relaxation began in space group Cmc2_1 with 14 atoms in the primitive cell, and didn't keep that symmetry.", "The crystal lies 33 meV per atom above another structure of this formula, a measured one (COD 1536861) in space group Pnma.", "The magnetic order is undecided, since the lowest states are too close to rank with confidence. One of them has opposed spins and no net moment, and the values are for another.", "This is the lowest state found from 11 collinear starts. The list's distances and energies, per Mn, are from rougher runs with fewer k-points, on the structure relaxed from parallel spins. With the full k-points, and relaxed only where that promised a gain, the best other state lies 0.7 meV per Mn higher. The gap depends on the order: in r²SCAN+U and on the same k-points, another state, with opposed spins and no net moment, has a gap that is 0.05 eV wider. The list leaves out further states, from +1.7 up.", "The electrons with a U may settle in several states, and this is the lowest that a search found in this cell. The orbitals with a U have less symmetry than the starting structure, and the atoms were free to follow."]}}